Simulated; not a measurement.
{"formula": "KCu4Cl7", "space_group": "Pmn2_1", "property": "relaxed structure and formation energy", "method": {"name": "r²SCAN+U+rVV10 (U = 3 eV on Cu)", "program": "dft", "known_error": "On oxides, oxysalts and halides of mono- and divalent Cu in our tests, each left out of the fit of its elements' energies, it missed measured formation enthalpies by 0.02 eV per atom on average. Its competing phases and elements may have used any of our builds. Put on one zero, their energies agreed within 0.13 meV per atom in nine of ten, but about one magnetic run in fifty ended in another state."}, "notes": ["The hull is built from a list of measured and predicted phases of these elements, in the same method. Most of those were relaxed by a learned potential and then loosely by DFT, which in a few left the potential's cell as it was.", "The energies of the metals with a U, and of O₂, F₂ and Cl₂, each have a shift that is fitted to measured formation enthalpies.", "A label such as Cu1 counts that element's sites, in the structure's order.", "The formation energy is relative to bcc K, Cu's fitted energy and Cl₂'s fitted energy.", "Our list of phases has no other structure of this formula, so none was compared.", "r²SCAN+U+rVV10 can choose the wrong magnetic order, or give one to a crystal that really has none."], "caution": "Some of these results are doubtful; see the notes after them.", "values": {"formation_energy_eV_per_atom": -0.967, "energy_above_hull_meV_per_atom": 33, "band_gap_eV": 0.0, "states_at_fermi_level_per_eV_per_atom": 0.15, "unenhanced_sommerfeld_coefficient_mJ_per_K2_per_mol_of_atoms": 0.35, "density_g_per_cm3": 3.33, "volume_Å3_per_atom": 22.52, "magnetic_order": "ferromagnetic", "kind_of_order_is_decided_in_this_method": false, "net_moment_μB_per_formula_unit": 2.0, "dimensions_of_bonding": 3, "is_polar": true, "nearest_neighbours_Å": {"Cu–Cl": 2.21, "K–Cl": 3.29}, "neighbours": {"K": "12 Cl at 3.29 to 3.82 Å [KCl₁₂ anticuboctahedron]", "Cu1 and Cu2": "4 Cl at 2.21 to 2.41 Å [CuCl₄, with angles of 101 to 138°]", "Cl1, Cl2 and Cl3": "2 Cu at 2.21 to 2.29 Å (100 to 115° apart) and 2 K at 3.29 to 3.75 Å", "Cl4": "3 Cu (1 at 2.32, 1 at 2.35 and 1 at 2.41 Å) and 1 K at 3.82 Å"}, "shortest_distances_of_other_pairs_Å": {"Cu–Cu": 3.4}, "lowest_mixture_of_other_formulas": [{"formula": "KCuCl3", "space_group": "P2_1/c", "share_of_atoms": 0.417, "formation_energy_eV_per_atom": -1.373, "structure_is_from": "the Materials Project"}, {"formula": "CuCl", "space_group": "F-43m", "share_of_atoms": 0.333, "formation_energy_eV_per_atom": -0.718, "structure_is_from": "the Materials Project"}, {"formula": "CuCl2", "space_group": "C2/m", "share_of_atoms": 0.25, "formation_energy_eV_per_atom": -0.754, "structure_is_from": "the Materials Project"}], "energy_above_that_mixture_meV_per_atom": 33}, "structure": {"cell": {"a": 15.441, "b": 5.942, "c": 5.892}, "sites": [["K", "2a", 0, 0.1824, 0], ["Cu", "4b", 0.1221, 0.647, 0.395], ["Cu", "4b", 0.2521, 0.8206, 0.9329], ["Cl", "2a", 0, 0.8115, 0.5151], ["Cl", "4b", 0.1147, 0.2909, 0.514], ["Cl", "4b", 0.1165, 0.7188, 0.0129], ["Cl", "4b", 0.2529, 0.8008, 0.5251]], "relaxed_in": "r²SCAN+U+rVV10 (U = 3 eV on Cu)", "before_relaxation": {"source": "a calculated one from the Alexandria database", "space_group": "Pmn2_1", "cell": {"a": 15.619, "b": 6.265, "c": 6.224}, "sites": [["K", "2a", 0, 0.1755, 0], ["Cu", "4b", 0.1197, 0.6676, 0.4611], ["Cu", "4b", 0.2497, 0.8197, 0.9848], ["Cl", "2a", 0, 0.8218, 0.5956], ["Cl", "4b", 0.1191, 0.3149, 0.5469], ["Cl", "4b", 0.1187, 0.7234, 0.0975], ["Cl", "4b", 0.2413, 0.8252, 0.6083]]}}, "notes_on_the_results": {"notes": ["DFT reaches this structure both by itself and after a learned potential has taken the relaxation's first steps. No distortion of lower symmetry was looked for, except any that an order of spins or orbitals brings, so the crystal may be unstable against one.", "The states at the Fermi level are averaged over about 0.1 eV. Its bands overlap so little that this average may be what gives it most of them, so they and the Sommerfeld coefficient are only rough.", "The crystal's relaxation moved far from the starting structure.", "Through its 4 Cl, Cu1 shares corners with 5 Cu (Cu–Cl–Cu 100 to 115°). Through its 4 Cl, Cu2 shares corners with 6 Cu (Cu–Cl–Cu 100 to 110°). That count leaves out K.", "The magnetic order is undecided, since the lowest states are too close to rank with confidence.", "Occupations of the d shells' natural orbitals, out of 1 for each spin, with U = 3 eV on Cu: Cu1, majority 1.00 × 2, 0.99 × 3 and minority 1.00, 0.99 × 2, 0.98, 0.73; Cu2, majority 1.00 × 4, 0.99 and minority 1.00 × 2, 0.99 × 2, 0.69.", "The electrons with a U may settle in several states, and this is the lowest that a search found in this cell.", "Any gap is under 0.05 eV, as the valence and conduction bands touch or nearly do.", "The crystal comes out as a metal with its U, which suits insulators: a U favours moments, and an order of charges or orbitals that would open a gap can be missed."]}, "run_times": {"relaxation_and_ground_state": ["The learned potential PET-MAD, first guess at the structure, which DFT may not use (24 atoms): 11 s on 4 vCPUs (AMD EPYC).", "r²SCAN+U+rVV10 single point, 5 runs (24 atoms): from 23 s (12 k-points, spin-polarised, light settings) to 81 s (18 k-points, spin-polarised) on 4 vCPUs (Intel Xeon), summing to 4.5 min.", "r²SCAN+U+rVV10 single point, 37 runs (spin-polarised): from 22 s (24 atoms, 32 k-points, light settings) to 5.0 min (96 atoms, 12 k-points, light settings) on 16 vCPUs, summing to 61 min.", "r²SCAN+U+rVV10 search for the lowest filling of the orbitals, 3 runs (24 atoms, 9 k-points, spin-polarised, light settings): 51 s to 19 min each on 4 vCPUs (Intel Xeon), summing to 34 min.", "r²SCAN+U+rVV10 relaxation, 2 runs (24 atoms, spin-polarised): 39 s (18 k-points, 7 steps) and 2.0 min (72 k-points, 8 steps) on 16 vCPUs (Intel Xeon).", "r²SCAN+U+rVV10 single point, 21 runs (spin-polarised, light settings): from 65 s (24 atoms, 32 k-points) to 12 min (48 atoms, 16 k-points) on 16 vCPUs, summing to 73 min.", "r²SCAN+U+rVV10 single point with band energies, 3 runs (24 atoms, 196 k-points, spin-polarised): from 1.9 min (bands at 15 k-points) to 3.1 min (bands at 103 k-points) on 16 vCPUs (Intel Xeon), summing to 6.9 min.", "Together these used 41 vCPU-hours."]}}